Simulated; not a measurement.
{"formula": "CaYCuSe2S", "space_group": "Cmcm", "property": "electronic permittivity and Born charges", "method": {"name": "HSE06 perturbation theory, with the ions held, on the structure from r²SCAN", "program": "dft", "known_error": "In our tests of HSE06 on 19 crystals without moments, the electronic permittivity was typically 2% from the measured one, and at worst 35% too low."}, "notes": ["The indices and the reflectance, at normal incidence, hold well below the gap and above the vibrations, and the polarisability is by Clausius and Mossotti's relation. A single permittivity is a mean over directions, and the single index and the reflectance follow from the mean electronic permittivity. The principal indices are listed lowest first, and the birefringence is their spread.", "Tensors have x along a and y in the plane of a and b, and a Born tensor is that of the atom at its site's listed position, with a row for each direction of the field.", "The structure's stability wasn't tested in HSE06.", "The remaining notes are on the crystal's structure and ground state.", "r²SCAN puts Cu's and Ag's filled d levels too high, so such a compound's gap is typically 0.6 to 1.1 eV too narrow, and can close."], "caution": "Some of these results are doubtful; see the notes after them.", "values": {"electronic_permittivity": 6.53, "refractive_index": 2.56, "principal_refractive_indices": [2.496, 2.574, 2.596], "birefringence": 0.1, "reflectance_below_the_gap": 0.191, "electronic_polarisability_Å3_per_formula_unit": 20.5, "electronic_permittivity_tensor": [[6.74, 0, 0], [0, 6.23, 0], [0, 0, 6.63]], "born_charges_e": [{"site": "Ca", "mean": 2.86, "tensor": [[2.67, 0, 0], [0, 3.27, 0], [0, 0, 2.64]]}, {"site": "Y", "mean": 3.68, "tensor": [[4.27, 0, 0], [0, 2.62, 0.45], [0, 0.42, 4.17]]}, {"site": "Cu", "mean": 0.46, "tensor": [[0.51, 0, 0], [0, 0.52, 0], [0, 0, 0.35]]}, {"site": "Se", "mean": -2.29, "tensor": [[-2.63, 0, 0], [0, -2.16, 0.31], [0, 0.47, -2.09]]}, {"site": "S", "mean": -2.42, "tensor": [[-2.2, 0, 0], [0, -2.09, 0], [0, 0, -2.96]]}]}, "structure": {"cell": {"a": 3.955, "b": 12.994, "c": 10.314}, "sites": [["Ca", "4c", 0, 0.2578, 0.25], ["Y", "4a", 0, 0, 0], ["Cu", "4c", 0, 0.5211, 0.25], ["Se", "8f", 0, 0.3546, 0.5721], ["S", "4c", 0, 0.92, 0.25]], "relaxed_in": "r²SCAN", "starting_structure": "a calculated one from the Open Quantum Materials Database"}, "ground_state": {"method": "r²SCAN", "program": "dft", "energy_above_hull_meV_per_atom": 1, "magnetic_order": "none"}, "notes_on_the_results": {"notes": ["Those differ slightly, which adds to the error of any difference between the runs, and can by itself fail a check.", "The field's first k-mesh was too coarse, so HSE06's response is from a finer one.", "Where the gap without exact exchange is narrow or closed, as it is here, HSE06's electronic permittivity can be far off."]}, "run_times": {"this_property": ["HSE06 single point (12 atoms, 24 k-points): 17 s on 16 vCPUs (Intel Xeon).", "HSE06 DFPT permittivity and Born charges with their ground state (12 atoms, 24 k-points): 16 min on 16 vCPUs (AMD EPYC).", "r²SCAN DFPT permittivity and Born charges with their ground state (12 atoms, 24 k-points): 4.6 min on 4 vCPUs (AMD EPYC).", "r²SCAN DFPT permittivity and Born charges with their ground state (12 atoms, 81 k-points, further k-points of its own for the field's response): 52 s on 16 vCPUs (AMD EPYC).", "HSE06 DFPT permittivity and Born charges with their ground state (12 atoms, 96 k-points, further k-points of its own for the field's response): 2.4 min on 32 vCPUs (AMD EPYC).", "Together these used 6.3 vCPU-hours."]}}